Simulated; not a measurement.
{"formula": "La4FeOS6", "space_group": "Cm", "property": "electric field gradients and quadrupole couplings", "method": {"name": "r²SCAN", "program": "dft", "known_error": "In our tests on 74 crystals, none a known magnet or with a U, 83 quadrupole couplings lay typically 10% from the measured ones, but small ones can be far off, and in four salts with nearly degenerate d orbitals Fe's Mössbauer splittings were mostly 1.6 to 3 times too large."}, "notes": ["The gradients are for atoms at rest. Vzz is the tensor's principal value of largest size. A coupling is the size of eQVzz/h, for the isotope's tabulated quadrupole moment Q (Stone, IAEA, INDC(NDS)-0833, 2021). A site's number counts its element's sites in the structure's order.", "The gradients are those of the magnetic state, whose order, uneven filling of the orbitals or slight distortion can give a site a gradient or an asymmetry that the structure's symmetry forbids. Where it makes a site's atoms differ, the largest is given. An NQR line leaves out the hyperfine field of that order, which would split it.", "The remaining notes are on the crystal's structure and ground state.", "r²SCAN can choose the wrong magnetic order, or give one to a crystal that really has none."], "caution": "Some of these results are doubtful; see the notes after them.", "structure": {"cell": {"a": 16.492, "b": 9.458, "c": 7.016, "beta": 90.97}, "sites": [["La", "2a", 0, 0, 0], ["La", "2a", 0.1359, 0, 0.4695], ["La", "2a", 0.4616, 0, 0.9712], ["La", "2a", 0.6015, 0, 0.508], ["La", "4b", 0.2023, 0.2023, 0.0076], ["La", "4b", 0.3981, 0.2065, 0.5015], ["Fe", "2a", 0.794, 0, 0.2686], ["Fe", "2a", 0.799, 0, 0.9167], ["O", "2a", 0.1337, 0, 0.1265], ["O", "2a", 0.466, 0, 0.6257], ["S", "2a", 0.2701, 0, 0.7287], ["S", "2a", 0.329, 0, 0.2287], ["S", "2a", 0.6667, 0, 0.9134], ["S", "2a", 0.9238, 0, 0.3778], ["S", "4b", 0.0322, 0.298, 0.2272], ["S", "4b", 0.0666, 0.2015, 0.7233], ["S", "4b", 0.2332, 0.3055, 0.3955], ["S", "4b", 0.3675, 0.3001, 0.896]], "relaxed_in": "r²SCAN", "starting_structure": "a guess, made by putting other elements into another crystal's structure, and relaxing or resizing it with learned potentials"}, "values": {"sites": {"La1": {"Vzz_1e21_V_per_m2": -11.8, "asymmetry": 0.01, "Vzz_axis": "at 17° to its shortest bond (to O)", "isotope": "139La", "quadrupole_coupling_size_MHz": 58.8, "highest_NQR_line_MHz": 12.6}, "La2": {"Vzz_1e21_V_per_m2": -20.6, "asymmetry": 0.11, "Vzz_axis": "along c (towards a neighbouring O)", "isotope": "139La", "quadrupole_coupling_size_MHz": 103, "highest_NQR_line_MHz": 22.0}, "La3": {"Vzz_1e21_V_per_m2": -19.6, "asymmetry": 0.08, "Vzz_axis": "along c (towards a neighbouring O)", "isotope": "139La", "quadrupole_coupling_size_MHz": 97.8, "highest_NQR_line_MHz": 20.9}, "La4": {"Vzz_1e21_V_per_m2": -11.4, "asymmetry": 0.38, "Vzz_axis": "towards a neighbouring O", "isotope": "139La", "quadrupole_coupling_size_MHz": 56.8, "highest_NQR_line_MHz": 12.0}, "La5": {"Vzz_1e21_V_per_m2": -11.4, "asymmetry": 0.19, "Vzz_axis": "at 17° to its shortest bond (to O)", "isotope": "139La", "quadrupole_coupling_size_MHz": 56.8, "highest_NQR_line_MHz": 12.1}, "La6": {"Vzz_1e21_V_per_m2": -11.0, "asymmetry": 0.09, "Vzz_axis": "at 13° to its shortest bond (to O)", "isotope": "139La", "quadrupole_coupling_size_MHz": 54.6, "highest_NQR_line_MHz": 11.7}, "Fe1": {"Vzz_1e21_V_per_m2": 6.08, "asymmetry": 0.55}, "Fe2": {"Vzz_1e21_V_per_m2": 6.05, "asymmetry": 0.17}, "O1": {"Vzz_1e21_V_per_m2": 1.15, "asymmetry": 0.12, "isotope": "17O", "quadrupole_coupling_size_MHz": 0.713, "highest_NQR_line_MHz": 0.213}, "O2": {"Vzz_1e21_V_per_m2": 1.13, "asymmetry": 0.16, "isotope": "17O", "quadrupole_coupling_size_MHz": 0.702, "highest_NQR_line_MHz": 0.209}, "S1": {"Vzz_1e21_V_per_m2": 1.29, "asymmetry": 0.46, "isotope": "33S", "quadrupole_coupling_size_MHz": 2.16, "highest_NQR_line_MHz": 1.12}, "S2": {"Vzz_1e21_V_per_m2": 1.29, "asymmetry": 0.35, "isotope": "33S", "quadrupole_coupling_size_MHz": 2.17, "highest_NQR_line_MHz": 1.11}, "S3": {"Vzz_1e21_V_per_m2": 3.62, "asymmetry": 0.89, "isotope": "33S", "quadrupole_coupling_size_MHz": 6.07, "highest_NQR_line_MHz": 3.42}, "S4": {"Vzz_1e21_V_per_m2": 3.79, "asymmetry": 0.34, "isotope": "33S", "quadrupole_coupling_size_MHz": 6.36, "highest_NQR_line_MHz": 3.24}, "S5": {"Vzz_1e21_V_per_m2": 1.72, "asymmetry": 0.38, "isotope": "33S", "quadrupole_coupling_size_MHz": 2.89, "highest_NQR_line_MHz": 1.48}, "S6": {"Vzz_1e21_V_per_m2": 1.3, "asymmetry": 0.88, "isotope": "33S", "quadrupole_coupling_size_MHz": 2.17, "highest_NQR_line_MHz": 1.22}, "S7": {"Vzz_1e21_V_per_m2": 3.9, "asymmetry": 0.27, "isotope": "33S", "quadrupole_coupling_size_MHz": 6.54, "highest_NQR_line_MHz": 3.31}, "S8": {"Vzz_1e21_V_per_m2": 3.5, "asymmetry": 0.33, "isotope": "33S", "quadrupole_coupling_size_MHz": 5.87, "highest_NQR_line_MHz": 2.99}}}, "ground_state": {"method": "r²SCAN", "program": "dft", "energy_above_hull_meV_per_atom": 26, "magnetic_order": "antiferromagnetic"}, "notes_on_the_results": {"notes": ["Where the asymmetry is near 1, Vzz's sign and axis say little.", "The remaining notes are on the crystal's structure and ground state.", "The crystal's relaxation began in space group P3m1 with 24 atoms in the primitive cell, and didn't keep that symmetry.", "Without a U, the gap in r²SCAN of a compound with moments on an open d shell can be several times too narrow."]}, "run_times": {"this_property": ["r²SCAN single point with electric field gradients (48 atoms, 48 k-points, spin-polarised): 2.6 min on 16 vCPUs (AMD EPYC)."]}}